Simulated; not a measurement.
{"formula": "TlBiTeSe", "space_group": "R3m", "property": "band gap", "method": {"name": "HSE06, without phonons or spin–orbit coupling, but for the values that name the coupling", "program": "dft", "known_error": "In our tests on 56 compounds of Tl, Pb or Bi, HSE06 without spin–orbit coupling missed the measured gap by 0.5 eV on average, and was usually too wide."}, "notes": ["The change that spin–orbit coupling makes to the gap is from HSE06 made self-consistent with it.", "The gap with the coupling is the one to compare with measurement.", "In our tests on 16 gaps under 4 eV, HSE06 with the coupling was 0.2 eV narrower than measured on average, and it can be 1 eV narrower in an ionic crystal.", "The remaining notes are on the crystal's structure and ground state.", "The ground state's two gaps alone don't show whether spin–orbit coupling has inverted the bands."], "caution": "Some of these results are doubtful; see the notes after them.", "structure": {"cell": {"a": 4.384, "c": 23.126}, "sites": [["Tl", "3a", 0, 0, 0], ["Bi", "3a", 0, 0, 0.4865], ["Te", "3a", 0, 0, 0.231], ["Se", "3a", 0, 0, 0.7496]], "relaxed_in": "r²SCAN+rVV10", "starting_structure": "a calculated one from the Open Quantum Materials Database"}, "values": {"band_gap_eV": 0.65, "gap_type": "direct", "valence_top_at": "Γ", "conduction_bottom_at": "Γ", "least_direct_gap_eV": 0.65, "band_gap_with_spin_orbit_eV": 0.13, "least_direct_gap_with_spin_orbit_eV": 0.13}, "ground_state": {"method": "r²SCAN+rVV10", "program": "dft", "energy_above_hull_meV_per_atom": 4, "band_gap_eV": 0.52, "band_gap_with_spin_orbit_eV": 0.15, "magnetic_order": "none"}, "notes_on_the_results": {"notes": ["In so narrow a gap the coupling may have inverted the bands, which this calculation doesn't check."]}, "run_times": {"this_property": ["HSE06 single point with band energies (4 atoms, 108 k-points, bands at 2 k-points): 19 s on 16 vCPUs (Intel Xeon).", "HSE06+SOC single point with band energies, 4 runs (4 atoms, 108 k-points): from 2.3 min (bands at 1 k-point) to 5.1 min (bands at 15 k-points) on 16 vCPUs (Intel Xeon), summing to 17 min.", "Together these used 4.5 vCPU-hours."]}}